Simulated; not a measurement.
{"series": "Capture at the levels of Be_Al–Li_Al in wurtzite AlN", "what_changes": "the charge", "about": "These values are gathered from the members' own records, and the series may have further members that aren't given here. A pair of members is compared in the methods that have both. The methods disagree on it if two put it in opposite orders, each by more than any stated margin, and it's otherwise too close to tell if one is within that margin. Signs are counted likewise. A percentage is null where the mean size is within the margin. Agreement between methods doesn't show that they're right.", "quantities": [{"quantity": "the level above the valence band, in eV", "methods_and_checks": ["DFT, in supercells of 120 to 224 sites, with the screened hybrid HSE06, r²SCAN with 1/ε∞ of exact exchange (DD-r²SCAN), the middle-range hybrid HISS and plain r²SCAN. Each has its own band edges and its own curves, along the line between the two charges' minima. A small v is a vacancy. HSE06's levels passed their lab check, missing 55 measured ones, mostly in Si, Ge and GaN, by 0.13 eV on average (10% of the gap), while HISS's and r²SCAN's failed it. HSE06's differences within a host missed by 0.14 eV, nearly their own mean size, its only three in oxides were about 0.4 eV too shallow, and no gate oxide or silicon nitride was checked."], "members": [{"member": "(0/-1)", "note": "Its own record has further notes.", "HSE06": 0.94, "DD-r²SCAN": 1.47, "r²SCAN": 0.52}, {"member": "(-1/-2)", "note": "Its own record has further notes.", "HSE06": 1.57, "DD-r²SCAN": 2.11, "HISS": 2.03, "r²SCAN": 1.14}, {"member": "(-2/-3)", "note": "Its own record has further notes.", "HSE06": 2.79, "DD-r²SCAN": 3.36, "HISS": 3.32, "r²SCAN": 2.27}]}, {"quantity": "the mean of the two charges' relaxation energies, in eV", "methods_and_checks": ["DFT, in supercells of 120 to 224 sites, with the screened hybrid HSE06, r²SCAN with 1/ε∞ of exact exchange (DD-r²SCAN), the middle-range hybrid HISS and plain r²SCAN. Each has its own band edges and its own curves, along the line between the two charges' minima. A small v is a vacancy. These missed their lab check: 20 in HSE06, mostly in GaN, were too large by 0.17 eV on average (53% of their mean), as an offset and not a factor, though changes within a host were good to 28%."], "members": [{"member": "(0/-1)", "note": "Its own record has further notes.", "HSE06": 0.68, "DD-r²SCAN": 0.84, "HISS": 0.95, "r²SCAN": 0.48}, {"member": "(-1/-2)", "note": "Its own record has further notes.", "HSE06": 0.77, "DD-r²SCAN": 0.89, "HISS": 0.98, "r²SCAN": 0.55}, {"member": "(-2/-3)", "note": "Its own record has further notes.", "HSE06": 0.91, "DD-r²SCAN": 0.98, "HISS": 1.04, "r²SCAN": 0.79}], "agreement": {"margin": 0.03, "all methods": {"on_each_member's_sign": {"disagree": 0}, "on_each_pair's_order": {"disagree": 0}}, "DD-r²SCAN against HSE06": {"on_each_member's_sign": {"disagree": 0}, "on_each_pair's_order": {"disagree": 0}, "mean_difference": 0.117, "mean_absolute_difference_as_percent_of_the_mean_size": 14.8, "mean_absolute_difference_in_changes_between_members_as_percent_of_their_mean_size": 39.1}, "HISS against HSE06": {"on_each_member's_sign": {"disagree": 0}, "on_each_pair's_order": {"disagree": 0}, "mean_difference": 0.203, "mean_absolute_difference_as_percent_of_the_mean_size": 25.8, "mean_absolute_difference_in_changes_between_members_as_percent_of_their_mean_size": 60.9}, "r²SCAN against HSE06": {"on_each_member's_sign": {"disagree": 0}, "on_each_pair's_order": {"disagree": 0}, "mean_absolute_difference_as_percent_of_the_mean_size": 22.9, "mean_absolute_difference_in_changes_between_members_as_percent_of_their_mean_size": 43.5}}}, {"quantity": "the classical barrier to capturing a hole, in eV, where the level is in the gap and the curves give one under 2.5", "methods_and_checks": ["DFT, in supercells of 120 to 224 sites, with the screened hybrid HSE06, r²SCAN with 1/ε∞ of exact exchange (DD-r²SCAN), the middle-range hybrid HISS and plain r²SCAN. Each has its own band edges and its own curves, along the line between the two charges' minima. A small v is a vacancy. These missed their lab check: half of 16 in HSE06 were 0.12 to 2.3 eV where the measured activation energy is under 0.09, so a high one doesn't show that the real capture is slow."], "members": [{"member": "(0/-1)", "note": "Its own record has further notes. HSE06's, DD-r²SCAN's, HISS's and r²SCAN's rest on an extended curve.", "HSE06": 0.04, "HISS": 0.07, "r²SCAN": 0.0}, {"member": "(-1/-2)", "note": "Its own record has further notes. HSE06's, DD-r²SCAN's, HISS's and r²SCAN's rest on an extended curve."}, {"member": "(-2/-3)", "note": "Its own record has further notes. HSE06's, DD-r²SCAN's and HISS's rest on an extended curve."}]}]}